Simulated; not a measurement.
{"formula": "Li6NBr3", "space_group": "Fm-3m", "property": "band gap", "method": {"name": "HSE06, without phonons or spin–orbit coupling, but for the values that name the coupling", "program": "dft", "known_error": "In our tests on 150 semiconductors to which it gave 1 to 4 eV, HSE06 missed the measured gap by 0.3 eV on average, and was up to about 1 eV too narrow in ionic ones."}, "notes": ["The remaining notes are on the crystal's structure and ground state.", "A real form can lie above another if it is made at high pressure or temperature. DFT can also misrank two forms, as r²SCAN puts rutile above anatase, and hcp Co above bcc."], "values": {"band_gap_eV": 3.38, "gap_type": "indirect", "valence_top_at": "X", "conduction_bottom_at": "Γ", "least_direct_gap_eV": 3.51, "least_direct_gap_at": "Γ", "band_gap_with_spin_orbit_eV": 3.37}, "structure": {"cell": {"a": 8.961}, "sites": [["Li", "24e", 0.2112, 0, 0], ["N", "4a", 0, 0, 0], ["Br", "4b", 0.5, 0.5, 0.5], ["Br", "8c", 0.25, 0.25, 0.25]], "relaxed_in": "r²SCAN", "starting_structure": "a calculated one from the Materials Project"}, "ground_state": {"method": "r²SCAN", "program": "dft", "energy_above_hull_meV_per_atom": 60, "band_gap_eV": 2.81, "magnetic_order": "none"}, "notes_on_the_results": {"notes": ["The gap with spin–orbit coupling is HSE06's, less the 0.01 eV that the coupling takes from the gap in r²SCAN on this structure.", "The remaining notes are on the crystal's structure and ground state.", "Another structure of this formula, one from the Materials Project in space group Ibca, lies 52 meV per atom below the crystal."]}, "run_times": {"this_property": ["HSE06 single point with band energies (10 atoms, 4×4×4 k-mesh, bands at 1 k-point): 8 s on 16 vCPUs (AMD EPYC).", "r²SCAN+SOC single point with band energies (10 atoms, 4×4×4 k-mesh, with a search for the band edges over many further k-points): 5 s on 16 vCPUs (AMD EPYC).", "Together these used 3.5 vCPU-minutes.", "Of these, the runs added for a study of the band edges with spin–orbit coupling (methods run: r²SCAN+SOC) used 80 vCPU-seconds.", "A calculation may also rest on runs that weren't added for it."]}}